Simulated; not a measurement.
{"formula": "KTbCu2F8", "space_group": "I422", "property": "magnetic ground state among collinear orders", "method": {"name": "r²SCAN", "program": "our DFT code", "known_error": "On insulators without a U in our tests, it told rightly whether a magnet has a net moment or is an antiferromagnet in 124 of 135, missed measured ordered moments by 0.4 μB on average, and gave an order to 9 of 22 that really have none. Its competing phases and elements may have used any of our builds. Put on one zero, their energies agreed within 0.13 meV per atom in nine of ten, but about one magnetic run in fifty ended in another state."}, "notes": ["The moments are spins alone, and a site's is that within a sphere whose radius is about 0.4 of its atom's shortest bond.", "Tb is calculated as trivalent, with its 4f electrons held in the core, so their moment and levels are left out. Its PAW file is pslibrary's, regenerated with an added f projector that was set by agreement with VASP.", "Tb's filled 4f level can really lie above the anions' bands, and narrow the gap greatly."], "caution": "Some of these results are doubtful; see the notes after them.", "structure": {"cell": {"a": 5.652, "c": 10.246}, "sites": [["K", "2a", 0, 0, 0], ["Tb", "2b", 0, 0, 0.5], ["Cu", "4d", 0, 0.5, 0.25], ["F", "16k", 0.144, 0.305, 0.6232]], "relaxed_in": "r²SCAN", "starting_structure": "a calculated one, made by putting other elements into a structure from the Materials Project or the Crystallography Open Database and relaxing it with the learned potential PET-OMat"}, "values": {"magnetic_order_without_4f_moments": "antiferromagnetic", "kind_of_order_is_decided_in_this_method": true, "net_moment_without_4f_moments_μB_per_formula_unit": 0.0, "site_moments_without_4f_moments_μB": {"Cu": [0.77, -0.77], "F": [0.06, -0.06]}, "list_of_orders": [{"order": "the ground state's order (spins opposed in none of the Cu–Cu pairs at 4.00 Å and all at 5.12 Å)", "energy_meV_per_magnetic_atom": -1.3}, {"order": "spins opposed in all of the Cu–Cu pairs at 4.00 Å and none at 5.12 Å", "energy_meV_per_magnetic_atom": -1.0}, {"order": "spins opposed in half of the Cu–Cu pairs at 4.00 Å and all at 5.12 Å", "energy_meV_per_magnetic_atom": -0.6}, {"order": "spins opposed in half of the Cu–Cu pairs at 4.00 Å and half at 5.12 Å", "energy_meV_per_magnetic_atom": -0.5}, {"order": "parallel spins", "energy_meV_per_magnetic_atom": 0}]}, "ground_state": {"method": "r²SCAN", "program": "our DFT code", "energy_above_hull_meV_per_atom": 20}, "notes_on_the_results": {"notes": ["By their coarse meshes of k-points, the list's energies can be several meV off.", "Spins are parallel out to 4.00 Å, and opposed in all of the Cu–Cu pairs at 5.12 Å and in none at 5.65 Å. The spins form alternating (001) layers, 5.1 Å apart.", "This is the lowest state found from eight collinear starts. The list's distances and energies, per Cu, are from rougher runs with fewer k-points, on the structure relaxed from parallel spins. With the full k-points, and relaxed only where that promised a gain, this state lies 1.3 meV per Cu below parallel spins. Relaxing this order promised next to no gain, so its structure is the one to which the parallel start relaxed. The list leaves out further states, from −0.5 up.", "Without a U, the gap in r²SCAN of a compound with moments on an open d shell can be several times too narrow."]}}